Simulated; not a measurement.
{"formula": "Sr4Bi2S", "space_group": "Cmce", "property": "Bader charges", "method": {"name": "r²SCAN+rVV10, with Bader's analysis of the density", "program": "our DFT code", "known_error": "In our tests on over 100 crystals, our DFT code's and VASP's mean charges of an element differed by 0.01 e in the median, and by about 0.3 e at most, in perchlorates, where our DFT code's match a calculation with all the electrons."}, "notes": ["A Bader charge is not an oxidation state: in a salt it's usually smaller, and in an alloy it also counts how the atoms share the space.", "Our own script averages the atoms' charges, and gives any maximum of the density on a bond between two like atoms of a non-metal or metalloid to those atoms.", "The values leave out spin–orbit coupling.", "The remaining notes are on the crystal's structure and ground state.", "The ground state's two gaps alone don't show whether spin–orbit coupling has inverted the bands.", "Without spin–orbit coupling, the gap in r²SCAN+rVV10 of a compound of Pb, Bi or Po can be far wider than the real one, as it is in PbTe and Bi₂Te₃.", "With spin–orbit coupling a gap in r²SCAN+rVV10 is usually too narrow, unless the bands are inverted, so it needn't be nearer the real one than the gap without."], "structure": {"cell": {"a": 7.555, "b": 16.947, "c": 8.195}, "sites": [["Sr", "8e", 0.25, 0.0196, 0.25], ["Sr", "8f", 0, 0.1776, 0.9238], ["Bi", "8f", 0, 0.1327, 0.5249], ["S", "4a", 0, 0, 0]], "relaxed_in": "r²SCAN+rVV10", "starting_structure": "a calculated one from the Alexandria database"}, "values": {"mean_charges_e": {"Sr": 1.41, "Bi": -2.04, "S": -1.57}, "mean_basin_volumes_Å3": {"Sr": 22.8, "Bi": 69.5, "S": 32.2}}, "ground_state": {"method": "r²SCAN+rVV10", "program": "our DFT code", "energy_above_hull_meV_per_atom": 58, "magnetic_order": "none"}, "run_times": {"this_property": ["Our DFT code, r²SCAN+rVV10 single point with Bader charges (14 atoms, 90 k-points): 16 s on 16 vCPUs (AMD EPYC)."]}}